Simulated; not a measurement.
{"formula": "Sn2Se2S", "space_group": "Immm", "property": "Mössbauer parameters", "of": {"nucleus": "119Sn"}, "method": {"name": "r²SCAN+rVV10", "program": "dft", "known_error": "In our tests its isomer shifts missed 27 measured ones by 0.12 mm/s on average, and its splittings were typically a quarter off, and too large for tin(II)."}, "notes": ["The parameters are for atoms at rest. Velocities are for the γ ray of 23.87 keV. The splitting has the sign of eQVzz, for the excited level's tabulated quadrupole moment Q of −132 mb (Stone, IAEA, INDC(NDS)-0833, 2021).", "The isomer shift is against CaSnO₃ or SnO₂, from the density at the nucleus by a straight line that is fitted to the measured shifts of 27 sites. How well it ranks similar crystals hasn't been tested.", "Spin–orbit coupling is left out, which can move the gradients at and beside Sn. In our tests it moved some heavy elements' by next to nothing, and Bi's in Bi₂Se₃ by over half."], "values": {"sites": {"Sn": {"isomer_shift_mm_per_s": 2.57, "quadrupole_splitting_mm_per_s": -0.79, "Vzz_1e21_V_per_m2": 9.58, "asymmetry": 0.04, "Vzz_axis": "along b (towards a neighbouring Se)"}}}, "structure": {"cell": {"a": 3.856, "b": 5.782, "c": 11.444}, "sites": [["Sn", "4i", 0, 0, 0.1637], ["Se", "4j", 0.5, 0, 0.3353], ["S", "2b", 0, 0.5, 0.5]], "relaxed_in": "r²SCAN+rVV10", "starting_structure": "a calculated one from the Alexandria database"}, "ground_state": {"method": "r²SCAN+rVV10", "program": "dft", "energy_above_hull_meV_per_atom": 90, "magnetic_order": "none"}, "notes_on_the_results": {"notes": ["By Löwdin's projections, Sn's valence shell holds 1.56 s and 1.90 p electrons, of which the p orbital along the axis of Vzz holds 0.61 electrons, and the two across it 0.65 each on average. These counts move charge from anions to cations, so they compare only between sites with like neighbours, and to about 0.03 electron. In our tests an imbalance of under 0.2 electron followed the gradient poorly. In a few test crystals an s electron was worth about +3.6 mm/s of shift, and a p electron −0.4."]}, "run_times": {"this_property": ["r²SCAN+rVV10 single point with electric field gradients, 2 runs (5 atoms): 10 s (1,536 k-points) and 14 s (3,000 k-points) on 16 vCPUs (AMD EPYC).", "r²SCAN+rVV10 single point (5 atoms, 648 k-points): 19 s on 4 vCPUs (AMD EPYC).", "Together these used 7.7 vCPU-minutes."]}}